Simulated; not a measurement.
{"formula": "Fr2BeH4", "space_group": "Pnma", "property": "vacancy", "of": {"defect": "H vacancy", "site": ["H", "4c", 0.4213, 0.25, 0.5957], "charge": 0}, "method": {"name": "r²SCAN supercell, relaxed in a fixed cell", "program": "dft", "known_error": "In 25 pure metals the vacancy's energy was 0.3 eV from the measured one on average and up to 1.1 eV off, and five vacancies other than O's in compounds with a gap were 0.2 to 1.1 eV too low; no alloy or metallic compound was checked, and of magnetic compounds only two oxides, whose O vacancies were 0.3 and 0.9 eV too high."}, "notes": ["It is in a supercell of 84 atoms that repeats every 10.6 Å.", "In the compound the chemical potential of H is at most its element's, and wherever it is lower, the vacancy costs less by as much.", "Only the neutral defect was calculated, though in a crystal with a gap a charged one may cost less.", "An element's sites are numbered in the order in which the structure lists them.", "The values leave out spin–orbit coupling.", "The remaining notes are on the crystal's structure and ground state.", "Rough estimates, from structures that learned potentials relaxed, put some other structures of this formula higher, and DFT didn't calculate them.", "Nearly all the compounds of Fr from which the hull is built are copies of like elements' compounds, so a missing competing phase is likelier than usual.", "The gap in r²SCAN is typically 20 to 30% too narrow, by our tests."], "structure": {"cell": {"a": 8.561, "b": 6.206, "c": 10.882}, "sites": [["Fr", "4c", 0.011, 0.25, 0.1803], ["Fr", "4c", 0.3456, 0.25, 0.905], ["Be", "4c", 0.2502, 0.25, 0.5884], ["H", "4c", 0.1948, 0.25, 0.4603], ["H", "4c", 0.4213, 0.25, 0.5957], ["H", "8d", 0.1893, 0.0569, 0.6496]], "relaxed_in": "r²SCAN", "starting_structure": "a guess, made by putting other elements into another crystal's structure, with its cell estimated from like compounds, by learned potentials and a fit to DFT's volumes"}, "values": {"formation_energy_with_its_atom_put_in_its_element_eV": 1.4, "the_same_with_no_atom_moved_eV": 1.46, "element_as": "H₂ molecules", "change_of_net_moment_muB": 1.0}, "ground_state": {"method": "r²SCAN", "program": "dft", "energy_above_hull_meV_per_atom": 0, "magnetic_order": "none"}, "notes_on_the_results": {"notes": ["Of the sites that DFT relaxed, the cheapest is H2.", "Relaxing moves the nearest atom, Be, by 0.15 Å outwards.", "The crystal's gap in r²SCAN is 4.52 eV, and the vacancy leaves 1.0 electrons in it, about 2.9 eV above the valence band, and 1.0 empty states in it, about 4.2 eV above the valence band.", "A learned potential (PET-OMat) didn't learn Fr, so DFT started from the undistorted crystal. Other minima weren't looked for, and one may be lower. Also relaxed: H3, 0.01 eV higher (its largest move is Be's 0.10 Å and its highest filled level lies about 2.9 eV above the valence band); H1, 0.02 eV higher (its largest move is Be's 0.13 Å and its highest filled level lies about 2.9 eV above the valence band)."]}, "run_times": {"this_property": ["Choice of a supercell: 2 s on 16 vCPUs (Intel Xeon).", "r²SCAN relaxation in a fixed cell, 7 runs (4 k-points): from 2.1 min (84 atoms, 4 steps) to 10 min (83 atoms, spin-polarised, 4 steps) on 16 vCPUs, summing to 35 min.", "r²SCAN single point, 10 runs (83 atoms, spin-polarised): from 77 s (4 k-points) to 6.0 min (12 k-points) on 16 vCPUs, summing to 27 min.", "r²SCAN single point, 2 runs (28 atoms): 22 s (12 k-points) and 43 s (36 k-points) on 4 vCPUs (Intel Xeon).", "Together these used 17 vCPU-hours.", "Its runs, timed or not, include those on the perfect crystal, but not any shared ones behind its element's energy."]}}